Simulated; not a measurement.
{"material": "ZrO2 with Ba on 6.25% of the cation sites and compensating vacancies on 3.12% of the O sites, as a (001) film at 0% biaxial strain", "wanted": "its permittivity, stiffness and piezoelectric constants", "series": ["ZrO2 with n Ba on cation sites and n anion vacancies, in a cell of 32 formula units, as a (001) film at 0% strain: the number n changes", "Fluorite oxides with 2 Ba on cation sites and 2 anion vacancies, in a cell of 32 formula units, as a (001) film at 0% strain: the host changes", "ZrO2 with 2 X on cation sites and 2 anion vacancies, in a cell of 32 formula units, as a (001) film at 0% strain: the element X changes", "ZrO2 with 2 Ba on cation sites and 2 anion vacancies, in a cell of 32 formula units, as a (001) film: the strain changes"], "method": "Plane-wave PAW DFT in our DFT code, at 0 K, in a neutral periodic cell of 32 formula units, Zr30Ba2O62, with a smooth cutoff centred at 570 eV (510 in HSE06). Structures were searched with the learned potential PET-MAD, and relaxed on the forces of r²SCAN+rVV10. The cations are in one fixed quasi-random arrangement. Vacancies and guest anions are on the lowest sites that a search of each stress-free phase found. The search for the tetragonal phase leans against forms in which Hf and Zr lose their eighth bond, so such a form can lie lower. The film is a bulk cell with no surfaces, whose plane is held at this strain from the same composition's stress-free polar phase (positive is tensile). It can stretch and shear out of that plane. The other phases are clamped to that plane, each in the lowest of the orientations that fit it best. One that wasn't found may last in an orientation that fits less well. Values in r²SCAN, PBEsol and LDA are each relaxed again in that functional, on its own lattice. Gaps are between the last filled and the first empty level on four k-points that include Γ, after a search for lower electronic states, and HSE06's are on the r²SCAN+rVV10 structures. Optical permittivities and Born charges are by perturbation theory, on k-points that our DFT code refines. The ions' harmonic response, the stiffness and the Berry phases are by finite differences on the k-point (¼, ¼, ¼).", "definitions": "Permittivities are relative and at fixed strain, stiffnesses are at fixed field, and piezoelectric constants are the proper ones. All are those of one domain, with no part from moving walls, hopping defects or a change of phase. Axes 1, 2 and 3 are x, y and z, which lie along or near each cell's a, b and c. In the polar phase a is the long axis, and c points along the polarisation as counted from the fluorite structure. The tetragonal phase has a cell like the fluorite's, and its fourfold axis is that of its largest shift, which is usually a. d33f is along the normal of the film, with the plane across it clamped. A mean is a third of the trace. Stiffnesses are the slopes of the stress in the strained state, and C13 is that of σ3. The effective polar frequency is that at which one vibration with all the Born charges' strength would give the ions' part of the permittivity. The shifts are means along axis 3, for a field or a strain along it, and linearity is tested only there. Coordinations are Hoppe's effective ones.", "known_errors": ["Mean errors of r²SCAN+rVV10 against measurements at room temperature, with marks that were set beforehand: monoclinic and polar fluorites' static permittivity, 17% on 4 values (mark 25%); bulk yttria-stabilised zirconia's static permittivity, 21% on 4 values (mark 20%) and 44% on 1 change with doping, which misses; doped tetragonal and cubic films' static permittivity, 41% on 6 values (mark 25%), which misses; yttria-stabilised zirconia's optical permittivity, 9% on 1 value (mark 10%).", "For HfO2 and its alloys alone, the sizes were off by these amounts: static permittivity −31 to +145% (8 values).", "For ZrO2 and its alloys alone, the sizes were off by these amounts: static permittivity −11 to +27% (6 values); optical permittivity +9% (1 value).", "Laboratories differ by up to about half on these permittivities. Stiffnesses, piezoelectric constants, strained films and uncompensated vacancies weren't checked against measurements.", "Against denser k-meshes, in one or two doped cells, the semilocal permittivities, stiffnesses and e33 moved by 0.2% at most, and the shears' e by under 2%, but the one k-point splits tetragonal HfO2's two equal principal values by up to 6%.", "In 16 polar cells VASP, along our DFT code's patterns of shifts, differed on average by 2.9% in the ions' part of ε33, 3.7% in e33 and 0.6% in C33.", "In 3 doped hafnias, the standard deviation between two or three quasi-random arrangements was 0 to 2% in the monoclinic phase's mean static permittivity, 1 to 5% in the polar one's, 18 to 39% in the tetragonal one's and 7 to 43% in e33.", "In 5 doped zirconias, the standard deviation between two or three quasi-random arrangements was 0 to 1% in the monoclinic phase's mean static permittivity, 1 to 10% in the polar one's, 2 to 7% in the tetragonal one's and 3 to 32% in e33."], "doubts": ["Some of these results are doubtful; see the notes after them."], "phases": {"polar orthorhombic (Pca2₁)": {"mean_static_permittivity": {"r²SCAN+rVV10": 25.9, "r²SCAN": 27.1, "PBEsol": 27.4, "LDA": 25.4}, "static_permittivity_normal_to_the_film": {"r²SCAN+rVV10": 29.1, "r²SCAN": 30.5, "PBEsol": 30.3, "LDA": 28.3}, "static_permittivity_11_22_33": {"r²SCAN+rVV10": [22.7, 25.7, 29.1], "r²SCAN": [23.8, 27.0, 30.5], "PBEsol": [24.2, 27.7, 30.3], "LDA": [22.3, 25.6, 28.3]}, "mean_optical_permittivity": {"r²SCAN+rVV10": 4.98, "r²SCAN": 4.95, "PBEsol": 5.43, "LDA": 5.43}, "e33_C_per_m2": {"r²SCAN+rVV10": -1.71, "r²SCAN": -1.55, "PBEsol": -1.67, "LDA": -1.95}, "e31_C_per_m2": {"r²SCAN+rVV10": -1.6, "r²SCAN": -1.88, "PBEsol": -1.5, "LDA": -1.12}, "e32_C_per_m2": {"r²SCAN+rVV10": -2.3, "r²SCAN": -2.37, "PBEsol": -2.24, "LDA": -2.16}, "e15_C_per_m2": {"r²SCAN+rVV10": -0.33, "r²SCAN": -0.45, "PBEsol": -0.35, "LDA": -0.2}, "e24_C_per_m2": {"r²SCAN+rVV10": 0.52, "r²SCAN": 0.5, "PBEsol": 0.55, "LDA": 0.57}, "d33f_pm_per_V": {"r²SCAN+rVV10": -5.43, "r²SCAN": -4.94, "PBEsol": -5.48, "LDA": -6.18}, "C11_C22_C33_GPa": {"r²SCAN+rVV10": [335, 310, 323], "r²SCAN": [313, 309, 326], "PBEsol": [323, 302, 313], "LDA": [357, 316, 321]}, "C23_C13_C12_GPa": {"r²SCAN+rVV10": [102, 98, 122], "r²SCAN": [101, 91, 111], "PBEsol": [100, 99, 121], "LDA": [105, 114, 140]}, "C44_C55_C66_GPa": {"r²SCAN+rVV10": [82, 75, 99], "r²SCAN": [79, 68, 91], "PBEsol": [77, 70, 92], "LDA": [82, 79, 102]}, "gap_eV": {"r²SCAN+rVV10": 4.15, "r²SCAN": 4.18, "PBEsol": 3.64, "LDA": 3.62, "HSE06": 5.21}, "lattice_constants_A": {"r²SCAN+rVV10": [5.315, 5.056, 5.143], "r²SCAN": [5.331, 5.072, 5.16], "PBEsol": [5.299, 5.049, 5.131], "LDA": [5.254, 5.012, 5.087]}, "what_explains_them_in_r²SCAN+rVV10": {"angles_deg": [90.2, 90.0, 90.0], "volume_per_cation_site_A3": 34.55, "density_g_per_cm3": 6.012, "by_element": {"Ba": {"coordination": 6.8, "bond_A": 2.612, "bader_charge_e": 1.54, "mean_born_charge_e": 2.85, "shift_against_O_pm_per_MV_per_cm": 0.6, "shift_against_O_pm_per_percent_of_strain": -1.79}, "Zr": {"coordination": 6.5, "bond_A": 2.14, "bader_charge_e": 2.68, "mean_born_charge_e": 5.33, "shift_against_O_pm_per_MV_per_cm": 1.07, "shift_against_O_pm_per_percent_of_strain": -1.25}, "O": {"coordination": 3.2, "bond_A": 2.14, "bader_charge_e": -1.34, "mean_born_charge_e": -2.67}}, "mean_stress_in_the_plane_GPa": 0.0, "anions'_mean_polar_shift_A": 0.296, "vacancies'_and_guest_anions'_sites": [{"what": "anion vacancy", "bonded_sites": ["Ba", "Zr", "Zr"], "nearest_dopant_A": 2.0, "nearest_vacancy_A": 7.0}, {"what": "anion vacancy", "bonded_sites": ["Ba", "Zr", "Zr"], "nearest_dopant_A": 2.0, "nearest_vacancy_A": 7.0}], "effective_polar_frequency_per_cm": 291, "ions'_part_of_the_permittivity_33": {"linear": 24.2, "between fields of ±1 MV/cm": 24.3}, "with_the_ions_clamped": {"e33_C_per_m2": 0.56, "C33_GPa": 391}, "ions'_part_of_e33_C_per_m2": {"linear": -2.27, "between strains of ±0.5%": -2.27}}}, "tetragonal (P4₂/nmc)": {"orientation": "It has its fourfold axis along the film's normal.", "static_permittivity_normal_to_the_film": {"r²SCAN+rVV10": 29.8, "r²SCAN": 28.3, "PBEsol": 29.0}, "static_permittivity's_principal_values": {"r²SCAN+rVV10": [27.8, 34.5, 39.1], "r²SCAN": [28.0, 34.1, 44.9], "PBEsol": [28.5, 33.9, 47.0]}, "mean_optical_permittivity": {"r²SCAN+rVV10": 5.02, "r²SCAN": 4.99, "PBEsol": 5.48}, "gap_eV": {"r²SCAN+rVV10": 4.05, "r²SCAN": 4.06, "PBEsol": 3.55, "HSE06": 5.17}, "lattice_constants_A": {"r²SCAN+rVV10": [5.315, 5.056, 5.176], "r²SCAN": [5.331, 5.072, 5.197], "PBEsol": [5.299, 5.049, 5.158]}, "share_of_Hf_and_Zr_with_eight_bonds_of_those_that_vacancies_allow": {"r²SCAN+rVV10": 0.31, "r²SCAN": 0.31, "PBEsol": 0.31}, "no_value": {"LDA": "It distorted past our own limits for counting it as that phase. It ended 0.43 Å rms from the pure tetragonal phase, with 10 atoms over 0.7 Å from its sites, and 26% of the way to the antipolar phase."}, "what_explains_them_in_r²SCAN+rVV10": {"angles_deg": [90.7, 89.7, 90.0], "volume_per_cation_site_A3": 34.77, "density_g_per_cm3": 5.974, "by_element": {"Ba": {"coordination": 8.0, "bond_A": 2.642, "bader_charge_e": 1.55, "mean_born_charge_e": 2.8, "shift_against_O_pm_per_MV_per_cm": 0.3}, "Zr": {"coordination": 6.6, "bond_A": 2.157, "bader_charge_e": 2.68, "mean_born_charge_e": 5.39, "shift_against_O_pm_per_MV_per_cm": 1.7}, "O": {"coordination": 3.3, "bond_A": 2.162, "bader_charge_e": -1.35, "mean_born_charge_e": -2.7}}, "mean_stress_in_the_plane_GPa": 3.4, "anions'_mean_tetragonal_shift_along_a_b_c_A": [0.04, 0.02, 0.16], "vacancies'_and_guest_anions'_sites": [{"what": "anion vacancy", "bonded_sites": ["Ba", "Zr", "Zr", "Zr"], "nearest_dopant_A": 2.1, "nearest_vacancy_A": 5.9}, {"what": "anion vacancy", "bonded_sites": ["Zr", "Zr", "Zr", "Zr"], "nearest_dopant_A": 4.5, "nearest_vacancy_A": 5.9}], "effective_polar_frequency_per_cm": 248, "ions'_part_of_the_permittivity_33": {"linear": 24.9, "between fields of ±1 MV/cm": 40.7}}}, "monoclinic (P2₁/c)": {"orientation": "It has its long axis (when stress-free) along the film's normal and its twofold axis in the film's plane.", "mean_static_permittivity": {"r²SCAN+rVV10": 20.4, "r²SCAN": 21.0, "PBEsol": 21.3, "LDA": 19.9}, "static_permittivity_normal_to_the_film": {"r²SCAN+rVV10": 17.5, "r²SCAN": 18.1, "PBEsol": 18.1, "LDA": 16.9}, "static_permittivity's_principal_values": {"r²SCAN+rVV10": [16.9, 22.0, 22.2], "r²SCAN": [17.4, 22.4, 23.1], "PBEsol": [17.6, 23.0, 23.3], "LDA": [16.5, 21.4, 21.7]}, "mean_optical_permittivity": {"r²SCAN+rVV10": 4.87, "r²SCAN": 4.83, "PBEsol": 5.28, "LDA": 5.28}, "gap_eV": {"r²SCAN+rVV10": 4.25, "r²SCAN": 4.22, "PBEsol": 3.68, "LDA": 3.71, "HSE06": 5.32}, "lattice_constants_A": {"r²SCAN+rVV10": [5.315, 5.056, 5.296], "r²SCAN": [5.331, 5.072, 5.329], "PBEsol": [5.299, 5.049, 5.302], "LDA": [5.254, 5.012, 5.248]}, "what_explains_them_in_r²SCAN+rVV10": {"angles_deg": [98.0, 90.0, 90.0], "volume_per_cation_site_A3": 35.24, "density_g_per_cm3": 5.895, "by_element": {"Ba": {"coordination": 5.9, "bond_A": 2.579, "bader_charge_e": 1.54, "mean_born_charge_e": 2.88, "shift_against_O_pm_per_MV_per_cm": 0.66}, "Zr": {"coordination": 6.5, "bond_A": 2.137, "bader_charge_e": 2.67, "mean_born_charge_e": 5.26, "shift_against_O_pm_per_MV_per_cm": 0.53}, "O": {"coordination": 3.2, "bond_A": 2.138, "bader_charge_e": -1.34, "mean_born_charge_e": -2.64}}, "mean_stress_in_the_plane_GPa": -0.6, "vacancies'_and_guest_anions'_sites": [{"what": "anion vacancy", "bonded_sites": ["Ba", "Zr", "Zr"], "nearest_dopant_A": 2.1, "nearest_vacancy_A": 7.5}, {"what": "anion vacancy", "bonded_sites": ["Ba", "Zr", "Zr"], "nearest_dopant_A": 2.1, "nearest_vacancy_A": 7.5}], "effective_polar_frequency_per_cm": 334, "ions'_part_of_the_permittivity_33": {"linear": 12.9, "between fields of ±1 MV/cm": 12.9}}}}, "r²SCAN+rVV10_structure_of_the_polar_phase": {"cell_A": [[10.631, 0.0, 0.0], [0.0, 10.112, 0.0], [-0.006, -0.032, 10.286]], "fractional_positions": {"Ba": "0.0077 0.0329 0.0078; 0.7435 0.5290 0.7602", "Zr": "0.9807 0.9873 0.5041; 0.0195 0.7556 0.7535; 0.0192 0.7530 0.2484; 0.9888 0.4790 0.9984; 0.9810 0.4917 0.5005; 0.0099 0.2596 0.7399; 0.0103 0.2662 0.2702; 0.7670 0.9801 0.7444; 0.7646 0.9930 0.2546; 0.7457 0.7663 0.0204; 0.7342 0.7605 0.4906; 0.7673 0.4889 0.2496; 0.7305 0.2528 0.9995; 0.7305 0.2566 0.5024; 0.4873 0.9840 0.9954; 0.4811 0.9902 0.4964; 0.4979 0.7635 0.7380; 0.5145 0.7548 0.2468; 0.4911 0.4891 0.0040; 0.4851 0.4848 0.5010; 0.5155 0.2516 0.7474; 0.5157 0.2556 0.2501; 0.2582 0.9878 0.7528; 0.2649 0.9864 0.2522; 0.2379 0.7521 0.9993; 0.2299 0.7558 0.4988; 0.2645 0.4874 0.7431; 0.2670 0.4883 0.2475; 0.2545 0.2627 0.9867; 0.2348 0.2534 0.4962", "O": "0.8548 0.8344 0.8670; 0.8806 0.8412 0.6225; 0.8684 0.8553 0.3759; 0.8795 0.8440 0.1350; 0.9614 0.5847 0.8268; 0.8196 0.5909 0.5300; 0.9393 0.5793 0.3046; 0.8146 0.5794 0.0529; 0.8838 0.3207 0.8873; 0.8824 0.3526 0.6203; 0.8646 0.3521 0.3779; 0.8868 0.3479 0.1317; 0.9340 0.0764 0.7651; 0.8057 0.0764 0.5487; 0.9369 0.0868 0.3068; 0.7934 0.0897 0.0800; 0.6138 0.8601 0.8754; 0.6271 0.8880 0.6252; 0.6119 0.8902 0.3743; 0.6318 0.8958 0.1280; 0.5751 0.6508 0.5772; 0.6857 0.6626 0.3065; 0.5740 0.6557 0.0687; 0.6050 0.3696 0.8851; 0.6203 0.3799 0.6190; 0.6178 0.3947 0.3735; 0.6359 0.3889 0.1275; 0.6769 0.1385 0.8252; 0.5651 0.1485 0.5731; 0.6775 0.1585 0.3227; 0.5502 0.1545 0.0728; 0.3657 0.8554 0.8719; 0.3756 0.8580 0.6205; 0.3647 0.8498 0.3726; 0.3899 0.8561 0.1203; 0.4662 0.5891 0.8220; 0.3256 0.5938 0.5738; 0.4336 0.5853 0.3171; 0.3215 0.5843 0.0705; 0.3699 0.3624 0.8677; 0.3805 0.3505 0.6213; 0.3654 0.3538 0.3714; 0.3867 0.3535 0.1222; 0.4228 0.0918 0.8265; 0.3125 0.0891 0.5726; 0.4290 0.0896 0.3229; 0.2917 0.0845 0.0679; 0.1254 0.8787 0.8713; 0.1299 0.8941 0.6237; 0.1145 0.8904 0.3777; 0.1473 0.8703 0.1358; 0.2021 0.6559 0.8169; 0.0712 0.6538 0.5739; 0.1857 0.6519 0.3263; 0.0778 0.6391 0.0767; 0.1268 0.3909 0.8744; 0.1351 0.3894 0.6243; 0.1188 0.3974 0.3758; 0.1319 0.3514 0.1207; 0.1713 0.1514 0.8289; 0.0628 0.1643 0.5496; 0.1799 0.1558 0.3135"}}, "notes_on_the_results": {"doubts": ["In every method the tetragonal cell has distorted with the cell's own period, and only 31% of the Hf and Zr that could have eight bonds keep them. That can halve its permittivity.", "The tetragonal phase's ions don't respond linearly to fields of ±1 MV/cm in r²SCAN+rVV10, so its linear values may hold only for much smaller ones."]}, "run_times": ["one phase's search with PET-MAD, and its r²SCAN+rVV10 relaxations in our DFT code, 3 runs (94 atoms): 1,095 to 1,394 s each on 4 vCPUs (AMD EPYC).", "one phase's search with PET-MAD, and its r²SCAN+rVV10 relaxations in our DFT code, 3 runs (94 atoms): 1,840 to 4,560 s each on 8 vCPUs (AMD EPYC).", "one phase's r²SCAN+rVV10 relaxations in our DFT code as a clamped film, with starts and steps from PET-MAD, 3 runs (94 atoms): 208 to 788 s each on 8 vCPUs (Intel Xeon).", "r²SCAN+rVV10 relaxations and responses to fields and strains, for 3 phases, in our DFT code (94 atoms): 4,246 s on 16 vCPUs (Intel Xeon).", "the phases relaxed again in r²SCAN, in our DFT code, with steps from PET-MAD (94 atoms): 190 s on 8 vCPUs (AMD EPYC).", "r²SCAN relaxations and responses to fields and strains, for 3 phases, in our DFT code (94 atoms): 2,855 s on 16 vCPUs (Intel Xeon).", "the phases relaxed again in PBEsol, in our DFT code, with steps from PET-MAD (94 atoms): 292 s on 8 vCPUs (Intel Xeon).", "PBEsol relaxations and responses to fields and strains, for 3 phases, in our DFT code (94 atoms): 2,571 s on 16 vCPUs (Intel Xeon).", "the phases relaxed again in LDA, in our DFT code, with steps from PET-MAD (94 atoms): 425 s on 8 vCPUs (Intel Xeon).", "LDA relaxations and responses to fields and strains, for 2 phases, in our DFT code (94 atoms): 1,169 s on 16 vCPUs (Intel Xeon).", "HSE06 single points in our DFT code, with a search for lower electronic states (94 atoms): 23 s on one H100."]}